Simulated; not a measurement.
{"formula": "RhVO4", "space_group": "I4_1md", "property": "Raman spectrum", "method": {"name": "harmonic modes at Γ, from force constants, Born charges and Raman tensors by perturbation theory in r²SCAN, with Placzek's formula for a powder's areas at 532 nm and 300 K, off resonance", "program": "The DFT code, with our own scripts for the modes, their symmetries and their areas", "known_error": "In our tests on 40 insulators, half of 110 measured Raman lines were met within 1.4%, and nine in ten within 7%; none of those crystals had an imaginary mode at Γ."}, "notes": ["Strongest means of largest area. Widths aren't calculated, and a narrow line may stand taller.", "A mode whose frequency is imaginary or zero has no Raman strength.", "Only a few kinds of bond are examined in naming a mode's motion, so it may also stretch others.", "Polar modes are given at their transverse frequencies, with only the Raman area that is scattered within about 15 cm⁻¹ of those. Their longitudinal and oblique waves scatter at other frequencies, and are left out of the lines, the total and the shares.", "A negative frequency is an imaginary one.", "Stability away from Γ wasn't calculated."], "caution": "Some of these results are doubtful; see the notes after them.", "structure": {"cell": {"a": 6.483, "c": 5.781}, "sites": [["Rh", "4a", 0, 0, 0], ["V", "4a", 0, 0, 0.5186], ["O", "8b", 0, 0.3096, 0.5218], ["O", "8b", 0, 0.299, 0.9826]], "relaxed_in": "r²SCAN", "starting_structure": "a calculated one from the Alexandria database"}, "values": {"lines_allowed_by_symmetry": 22, "strongest_line_cm-1": null, "strongest_line_percent_of_area": null, "strongest_line_efficiency_1e-9_per_cm_per_sr": null, "total_efficiency_1e-9_per_cm_per_sr": null, "lines": [{"frequency_cm-1": -148, "symmetry": "E", "area_percent_of_strongest": null, "kinetic_energy_and_motion": "V 65%, O 20%; stretches V–O"}, {"frequency_cm-1": 138, "symmetry": "B2", "area_percent_of_strongest": null, "kinetic_energy_and_motion": "O 100%"}, {"frequency_cm-1": 204, "symmetry": "E", "area_percent_of_strongest": null, "kinetic_energy_and_motion": "Rh 39%, O 36%, V 25%"}, {"frequency_cm-1": 218, "symmetry": "B1", "area_percent_of_strongest": null, "kinetic_energy_and_motion": "Rh 67%, V 26%"}, {"frequency_cm-1": 284, "symmetry": "E", "area_percent_of_strongest": null, "kinetic_energy_and_motion": "O 57%, Rh 35%"}, {"frequency_cm-1": 294, "symmetry": "B1", "area_percent_of_strongest": null, "kinetic_energy_and_motion": "V 63%, Rh 20%, O 18%"}, {"frequency_cm-1": 311, "symmetry": "A1", "area_percent_of_strongest": null, "kinetic_energy_and_motion": "V 61%, Rh 26%"}, {"frequency_cm-1": 327, "symmetry": "B2", "area_percent_of_strongest": null, "kinetic_energy_and_motion": "O 100%"}, {"frequency_cm-1": 359, "symmetry": "E", "area_percent_of_strongest": null, "kinetic_energy_and_motion": "V 44%, O 28%, Rh 28%"}, {"frequency_cm-1": 379, "symmetry": "E", "area_percent_of_strongest": null, "kinetic_energy_and_motion": "O 58%, Rh 22%, V 20%"}, {"frequency_cm-1": 482, "symmetry": "A1", "area_percent_of_strongest": null, "kinetic_energy_and_motion": "O 87%; stretches V–O"}, {"frequency_cm-1": 485, "symmetry": "E", "area_percent_of_strongest": null, "kinetic_energy_and_motion": "O 92%"}, {"frequency_cm-1": 509, "symmetry": "E", "area_percent_of_strongest": null, "kinetic_energy_and_motion": "O 94%"}, {"frequency_cm-1": 513, "symmetry": "B1", "area_percent_of_strongest": null, "kinetic_energy_and_motion": "O 91%"}, {"frequency_cm-1": 539, "symmetry": "A1", "area_percent_of_strongest": null, "kinetic_energy_and_motion": "O 77%, Rh 23%"}, {"frequency_cm-1": 557, "symmetry": "E", "area_percent_of_strongest": null, "kinetic_energy_and_motion": "O 98%"}, {"frequency_cm-1": 607, "symmetry": "B1", "area_percent_of_strongest": null, "kinetic_energy_and_motion": "O 94%"}, {"frequency_cm-1": 617, "symmetry": "A1", "area_percent_of_strongest": null, "kinetic_energy_and_motion": "O 99%"}, {"frequency_cm-1": 683, "symmetry": "B1", "area_percent_of_strongest": null, "kinetic_energy_and_motion": "O 97%; stretches V–O"}, {"frequency_cm-1": 739, "symmetry": "E", "area_percent_of_strongest": null, "kinetic_energy_and_motion": "O 88%; stretches V–O"}, {"frequency_cm-1": 804, "symmetry": "A1", "area_percent_of_strongest": null, "kinetic_energy_and_motion": "O 94%; stretches V–O"}, {"frequency_cm-1": 809, "symmetry": "B1", "area_percent_of_strongest": null, "kinetic_energy_and_motion": "O 95%; stretches V–O"}], "optical_modes_by_where_symmetry_allows_them": {"Raman": "6B1 + 2B2", "Raman and infrared": "5A1 + 9E", "neither Raman nor infrared": "2A2"}, "mean_electronic_permittivity": 15.58}, "ground_state": {"method": "r²SCAN", "program": "dft", "energy_above_hull_meV_per_atom": 24, "magnetic_order": "none"}, "notes_on_the_results": {"notes": ["In r²SCAN the least direct gap is only 0.40 eV, under our limit of 0.7 eV, below which a response of third order depends strongly on the gap, and may not be converged. So the lines' areas are unsettled, and nothing that rests on them counts as a value.", "By the unsettled areas, the line of largest area above 50 cm⁻¹, at 804 cm⁻¹ and of symmetry A1, has an efficiency of 80389 × 10⁻⁹ per cm and steradian, and 41% of the area of all the transverse lines above 50 cm⁻¹. Together, they have 196145 × 10⁻⁹ per cm and steradian.", "In the vibration at 804 cm⁻¹, with the largest move of an atom taken as 0.1 Å, the first-order changes of length include −0.01 to +0.11 Å for V–O (1.80 to 2.01 Å long, and changing most at 1.80) and −0.10 to +0.04 Å for Rh–O (1.94 to 2.02 Å long, and changing most at 1.94).", "For the three strongest lines by the unsettled areas, the sites with at least 15% of the kinetic energy are: O2 (93%) in the A1 line at 804 cm⁻¹; O2 (91%) in the B1 line at 809 cm⁻¹; V (61%) and Rh (26%) in the A1 line at 311 cm⁻¹. An element's sites are numbered in the structure's order.", "With a least direct gap of only 0.40 eV in r²SCAN, the Raman strengths are rough, and in our test a gap of 1.2 eV gave ZnO the wrong strongest line. They grow fast as a gap narrows, so any error in the gap shows in them, and a laser of 2.33 eV that is near the real gap, or above it, gives other strengths, by resonance.", "An imaginary frequency means that in r²SCAN the crystal would distort along that vibration. Moving the atoms along the vibration at 148i cm⁻¹ would lower the space group to Cc or Cm, or further, depending on how its components are combined.", "The remaining notes are on the crystal's structure and ground state.", "The crystal lies 24 meV per atom above another structure of this formula, one from our own calculations in space group Cmcm.", "In r²SCAN, a gap as narrow as this crystal's is often half the real one, or less."]}, "run_times": {"this_property": ["r²SCAN DFPT Γ-point phonons, permittivity and Born charges with their ground state (12 atoms, 7×7×7 k-mesh, further k-points of its own for the field's response): 70 s on 16 vCPUs (AMD EPYC).", "r²SCAN DFPT Raman tensors and χ⁽²⁾ with their ground state (12 atoms, 5×5×5 k-mesh, 9×9×9 k-mesh for the density and further k-points of its own for the field's response): 2.9 min on 16 vCPUs (AMD EPYC).", "Together these used 65 vCPU-minutes."]}}